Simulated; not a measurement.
{"what": "The least recoil energy that knocks Mg off a surface, as in sputtering and in the ion step of plasma atomic layer etching", "surface": "bare MgO(100)", "kick": "It's given to the Mg atom, along the outward normal.", "series": "Other records change the material, its ending, the modifier, its coverage, the kicked atoms or the angle.", "method": "Born–Oppenheimer molecular dynamics in plane-wave PAW DFT, with r²SCAN in VASP, a cutoff of 400 eV and no dipole correction. It has Γ alone, Gaussian smearing of 0.08 eV, whose free energy it follows, and the PAW files Mg and O.", "search": "The kicked atoms are given one common velocity, and the rest start still, at 0 K. Velocity Verlet moves them on VASP's forces, with no thermostat and a time step that keeps each move under about 0.1 Å. As bonds stretch, the electrons are solved again from spin-polarised starts, and a lower state is taken. A trial near the threshold then goes back to about where that state became the lower. The energy that it still gains is added to the outward motion of the kicked atoms and their ligands. A trial ends once the leading atom has turned back, or has come clear, with whatever it carries, by 2.5 Å more than the covalent radii's sum and at least 4 Å, or by 0.8 Å less once it's over the whole slab and pulled by under 0.2 eV/Å. One that does neither in 1.6 ps or 700 steps, or that nears the slab's next image, counts as not leaving. One that is clear counts as leaving if it has energy to spare. That is its kinetic energy along the normal, less the binding that remains and the numerical drift of the total energy, of which a hot molecule, or one with atoms that weren't kicked, is charged only its rise's share. The binding comes from the slab and the fragment calculated apart, each neutral and as it stands. Kicks are tried until one that takes it off and one that doesn't lie within 6%. That assumes that a stronger kick never does less, which can fail where the atom runs into others or can take them with it. Where that seemed likely, a weaker kick was tried too.", "limits": "This is one site and one direction, and counts only the first flight. What leaves is taken to be neutral, and the electrons stay in their lowest state that was found. Their total spin is free to change, which a real flight may be too quick for, and would then cost more. There are no vibrations, which would spread the threshold, and no spin–orbit coupling, which would lower it for a heavy open-shell atom. It isn't the ion energy at which sputtering begins, since an ion passes on only part of its energy, and that has to be turned outwards.", "check_against_measurements": "Three thresholds in r²SCAN were checked against electron-beam damage. A threshold's largest part is the energy to free an atom, which was checked by 24 elements' cohesive energies, without zero-point or spin–orbit terms. In r²SCAN those are a mean of 0.36 eV (6%) off, and the differences between elements 0.51 eV (25%), of which 94% have the right sign. The three thresholds meet the marks that were set beforehand, and those differences miss theirs, of 20%. Neither check has a surface of this sort, so it's unchecked.", "slab": "Mg₄₈O₄₈, over 141 Å². The slab was cut from the bulk crystal, with 3 planes, of which the lowest is held. Its back is bare and relaxed. Its lattice is r²SCAN+rVV10's, from our DFT code. Its free atoms were relaxed in r²SCAN in VASP, to a largest force of 0.04 eV/Å.", "threshold_in_r²SCAN": {"eV": 12.3, "between_eV": [11.98, 12.64], "found": "as the middle of those two kicks, to within 2.7%", "the_Mg_leaves_just_above_it_as": "Mg", "ratio_to_the_frozen_removal_energy": 1.1}, "the_kicked_atoms": {"about": "In r²SCAN, before the kick. Bonds are judged by distance, up to 1.25 times the covalent radii's sum, but none is counted between a compound's cations, and only one for an H on a non-metal. Bader's charges scatter by about 0.1 e between like atoms.", "kicked_mass_Da": 24.3, "depth_of_the_Mg_under_the_highest_atom_Å": 0.04, "bonds_to_the_rest_Å": {"Mg–O": [2.08, 2.1, 2.1, 2.1, 2.1]}, "Bader_charges_e": {"the_kicked_Mg": 1.67, "mean_of_the_atoms_that_hold_it": {"O": -1.67}}, "the_slab's_gap_on_these_k_points_eV": 4.14}, "frozen_removal_energy": {"about": "The energy to take the kicked atoms far away with every atom frozen, theirs and the slab's, as single points on the r²SCAN structure. The slab and the free atoms are each neutral, and each the lowest that a few starting spins led to. The other methods start from r²SCAN's electronic states, and only rVV10 has long-range dispersion. Nothing relaxes, so it's more than a desorption energy.", "eV": {"r²SCAN": 11.17, "r²SCAN+rVV10": 11.31, "PBEsol": 10.57, "RPBE": 9.47, "HSE06": 11.43}, "the_methods": "agree that it costs energy", "spread_eV": 1.96, "spread_%_of_r²SCAN's": 17.5, "moments_in_r²SCAN_μB": {"free Mg": 0, "the slab that is left": 2.0}}, "trials_in_r²SCAN": [{"kick_eV": 11.98, "outcome": "the Mg turned back", "after_fs": 134, "steps_calculated": 64, "highest_rise_Å": 3.62, "gained_by_changes_of_spin_state_eV": 0.04, "drift_of_the_total_energy_%_of_the_kick": 0.3}, {"kick_eV": 12.64, "outcome": "Mg leaves", "after_fs": 101, "steps_calculated": 55, "highest_rise_Å": 4.29, "kinetic_energy_along_the_normal_eV": 0.36, "binding_that_remains_eV": 0.17, "spare_eV": 0.16, "gained_by_changes_of_spin_state_eV": 0.06, "drift_of_the_total_energy_%_of_the_kick": 0.2}, {"kick_eV": 13.34, "outcome": "Mg leaves", "after_fs": 85, "steps_calculated": 52, "highest_rise_Å": 4.43, "kinetic_energy_along_the_normal_eV": 1.02, "binding_that_remains_eV": 0.15, "spare_eV": 0.86, "gained_by_changes_of_spin_state_eV": 0.07, "drift_of_the_total_energy_%_of_the_kick": 0.1}, {"kick_eV": 15.94, "outcome": "Mg leaves", "after_fs": 63, "steps_calculated": 52, "highest_rise_Å": 4.65, "kinetic_energy_along_the_normal_eV": 3.65, "binding_that_remains_eV": 0.16, "spare_eV": 3.48, "gained_by_changes_of_spin_state_eV": 0.23, "drift_of_the_total_energy_%_of_the_kick": 0.1}], "the_slowest_flight_that_left": {"about": "In r²SCAN, after the kick of 12.64 eV. The rise, the kinetic energy and the pull are along the normal, for the centre of mass of the kicked atoms with any ligands that hung on them, less any that have broken away. Their moment is that within the PAW spheres, which hold only part of it.", "columns": ["fs", "rise_Å", "kinetic_energy_eV", "the_cell's_potential_energy_eV", "pull_back_eV_per_Å", "moment_μB"], "rows": [[5.45, 0.54, 11.71, 0.93, 3.04, 0.0], [11.26, 1.07, 9.57, 2.93, 4.83, 0.0], [16.7, 1.52, 7.25, 4.93, 5.47, 0.0], [24.54, 2.05, 4.43, 7.33, 5.06, 0.0], [34.73, 2.57, 2.63, 9.25, 2.51, 0.18], [45.5, 3.01, 1.66, 10.25, 1.98, 0.2], [62.32, 3.52, 0.79, 11.08, 1.36, 0.18], [86.32, 4.03, 0.43, 11.67, 0.34, 0.07]], "hardest_pull_eV_per_Å": 5.47, "at_a_rise_of_Å": 1.52, "as_Mg_comes_clear": {"angle_from_the_normal_deg": 1, "kinetic_energy_of_its_sideways_motion_eV": 0.0, "kinetic_energy_of_the_slab_eV": 0.88, "largest_move_of_an_atom_of_the_slab_Å": 0.31}}, "least_energy_of_a_particle_that_could_give_the_kick": {"about": "By the kinematics of one elastic head-on collision, from the r²SCAN threshold. They hold only for one direct hit from behind the atom, as by an electron that has crossed a thin foil, and aren't thresholds for a plasma's ions.", "an_ion_eV": {"He": 25.3, "Ne": 12.4, "Ar": 13.1, "Kr": 17.7, "Xe": 23.3}, "an_electron_keV": 122.0}, "tests_of_the_method": {"The frozen removal energy in r²SCAN on a shifted 2×2 mesh": {"eV": 11.26, "difference_eV": 0.09, "difference_%": 0.8}, "The whole search in PBEsol, on the slab relaxed in it at the same lattice": {"eV": 11.65, "difference_eV": -0.66, "difference_%": -5.4, "between_eV": [11.34, 11.96]}, "The whole search in RPBE, on the slab relaxed in it at the same lattice": {"eV": 10.81, "difference_eV": -1.5, "difference_%": -12.2, "between_eV": [10.52, 11.1]}}, "structure": {"about": "In Å, with atoms counted from 0.", "cell": [[11.866, 0.0, 0.0], [0.0, 11.866, 0.0], [0.0, 0.0, 18.2]], "symbols": ["Mg", "Mg", "Mg", "Mg", "Mg", "Mg", "Mg", "Mg", "Mg", "Mg", "Mg", "Mg", "Mg", "Mg", "Mg", "Mg", "O", "O", "O", "O", "O", "O", "O", "O", "O", "O", "O", "O", "O", "O", "O", "O", "Mg", "Mg", "Mg", "Mg", "Mg", "Mg", "Mg", "Mg", "Mg", "Mg", "Mg", "Mg", "Mg", "Mg", "Mg", "Mg", "O", "O", "O", "O", "O", "O", "O", "O", "O", "O", "O", "O", "O", "O", "O", "O", "Mg", "Mg", "Mg", "Mg", "Mg", "Mg", "Mg", "Mg", "Mg", "Mg", "Mg", "Mg", "Mg", "Mg", "Mg", "Mg", "O", "O", "O", "O", "O", "O", "O", "O", "O", "O", "O", "O", "O", "O", "O", "O"], "positions": [[11.847, 11.859, 2.04], [11.847, 2.96, 2.04], [11.847, 5.926, 2.04], [11.847, 8.892, 2.04], [2.948, 11.859, 2.04], [2.948, 2.96, 2.04], [2.948, 5.926, 2.04], [2.948, 8.892, 2.04], [5.915, 11.859, 2.04], [5.915, 2.96, 2.04], [5.915, 5.926, 2.04], [5.915, 8.892, 2.04], [8.881, 11.859, 2.04], [8.881, 2.96, 2.04], [8.881, 5.926, 2.04], [8.881, 8.892, 2.04], [1.464, 1.476, 2.0], [1.464, 4.442, 2.0], [1.464, 7.408, 2.0], [1.464, 10.375, 2.0], [4.431, 1.476, 2.0], [4.431, 4.442, 2.0], [4.431, 7.408, 2.0], [4.431, 10.375, 2.0], [7.397, 1.476, 2.0], [7.397, 4.442, 2.0], [7.397, 7.408, 2.0], [7.397, 10.375, 2.0], [10.364, 1.476, 2.0], [10.364, 4.442, 2.0], [10.364, 7.408, 2.0], [10.364, 10.375, 2.0], [1.465, 1.476, 4.121], [1.465, 4.442, 4.121], [1.465, 7.409, 4.121], [1.465, 10.375, 4.121], [4.431, 1.476, 4.121], [4.431, 4.442, 4.121], [4.431, 7.409, 4.121], [4.431, 10.375, 4.121], [7.397, 1.476, 4.121], [7.397, 4.442, 4.121], [7.397, 7.409, 4.121], [7.397, 10.375, 4.121], [10.364, 1.476, 4.121], [10.364, 4.442, 4.121], [10.364, 7.409, 4.121], [10.364, 10.375, 4.121], [11.847, 11.858, 4.121], [11.847, 2.959, 4.121], [11.847, 5.925, 4.121], [11.847, 8.892, 4.121], [2.948, 11.858, 4.121], [2.948, 2.959, 4.121], [2.948, 5.925, 4.121], [2.948, 8.892, 4.121], [5.914, 11.858, 4.121], [5.914, 2.959, 4.121], [5.914, 5.926, 4.121], [5.914, 8.892, 4.121], [8.881, 11.858, 4.121], [8.881, 2.959, 4.121], [8.881, 5.926, 4.121], [8.881, 8.892, 4.121], [11.847, 11.858, 6.2], [11.847, 2.959, 6.2], [11.847, 5.925, 6.2], [11.847, 8.892, 6.2], [2.948, 11.858, 6.2], [2.948, 2.959, 6.2], [2.948, 5.925, 6.2], [2.948, 8.892, 6.2], [5.914, 11.858, 6.2], [5.914, 2.959, 6.2], [5.914, 5.925, 6.2], [5.914, 8.892, 6.2], [8.881, 11.858, 6.2], [8.881, 2.959, 6.2], [8.881, 5.925, 6.2], [8.881, 8.892, 6.2], [1.465, 1.476, 6.241], [1.465, 4.442, 6.241], [1.465, 7.408, 6.242], [1.465, 10.375, 6.241], [4.431, 1.476, 6.242], [4.431, 4.442, 6.242], [4.431, 7.409, 6.241], [4.431, 10.375, 6.242], [7.397, 1.476, 6.242], [7.397, 4.442, 6.242], [7.398, 7.409, 6.242], [7.397, 10.375, 6.242], [10.364, 1.476, 6.242], [10.364, 4.442, 6.242], [10.364, 7.409, 6.242], [10.364, 10.375, 6.241]], "held_atoms": [0, 1, 2, 3, 4, 5, 6, 7, 8, 9, 10, 11, 12, 13, 14, 15, 16, 17, 18, 19, 20, 21, 22, 23, 24, 25, 26, 27, 28, 29, 30, 31], "kicked_atoms": [64], "direction_of_the_kick": [0, 0, 1], "moves_of_over_0.2_Å_by_the_end_of_the_trial_at_12.64_eV": {"Mg 64": [-0.02, -0.01, 4.29], "Mg 65": [-0.01, -0.13, 0.27], "Mg 67": [-0.01, 0.12, 0.28], "Mg 68": [-0.13, 0.0, 0.27], "Mg 76": [0.12, -0.01, 0.28], "O 80": [0.13, 0.14, 0.23], "O 83": [0.13, -0.14, 0.23], "O 92": [-0.15, 0.14, 0.23], "O 95": [-0.15, -0.14, 0.24]}}, "run_times": ["r²SCAN relaxation in VASP (96 atoms): 260 s on 16 vCPUs (AMD EPYC).", "single point in VASP (r²SCAN), 7 runs (95 to 96 atoms): 130 to 919 s each on 16 vCPUs (AMD EPYC, Intel Xeon).", "single points of a free atom or molecule in VASP, in several spin states (r²SCAN) (1 atoms): 22 s on 16 vCPUs (AMD EPYC).", "a leg of a r²SCAN trajectory in VASP, 9 runs (96 atoms): 2,113 to 4,676 s each on 16 vCPUs (AMD EPYC).", "PBEsol relaxation in VASP (96 atoms): 161 s on 16 vCPUs (AMD EPYC).", "a leg of a PBEsol trajectory in VASP, 3 runs (96 atoms): 2,422 to 3,877 s each on 16 vCPUs (AMD EPYC).", "single point in VASP (PBEsol), 2 runs (95 atoms): 378 to 641 s each on 16 vCPUs (AMD EPYC).", "single points of a free atom or molecule in VASP, in several spin states (PBEsol) (1 atoms): 14 s on 16 vCPUs (AMD EPYC).", "RPBE relaxation in VASP (96 atoms): 288 s on 16 vCPUs (AMD EPYC).", "a leg of a RPBE trajectory in VASP, 3 runs (96 atoms): 2,778 to 3,820 s each on 16 vCPUs (AMD EPYC).", "single point in VASP (RPBE), 2 runs (95 atoms): 306 to 324 s each on 16 vCPUs (AMD EPYC).", "single points of a free atom or molecule in VASP, in several spin states (RPBE) (1 atoms): 14 s on 16 vCPUs (AMD EPYC).", "single points in VASP (r²SCAN, r²SCAN+rVV10, PBEsol, RPBE), 2 runs (95 to 96 atoms): 174 to 339 s each on 16 vCPUs (AMD EPYC, Intel Xeon).", "single points of a free atom or molecule in VASP, in several spin states (r²SCAN, r²SCAN+rVV10, PBEsol, RPBE) (1 atoms): 121 s on 16 vCPUs (Intel Xeon).", "r²SCAN single point in VASP, with Bader's charges by critic2 (96 atoms): 119 s on 16 vCPUs (AMD EPYC).", "single points in VASP (r²SCAN, HSE06), 2 runs (95 to 96 atoms): 314 to 1,285 s each on 16 vCPUs (AMD EPYC).", "single points of a free atom or molecule in VASP, in several spin states (r²SCAN, HSE06) (1 atoms): 31 s on 16 vCPUs (AMD EPYC)."]}